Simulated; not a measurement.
{"formula": "AgSn2BrCl4", "space_group": "C2/m", "property": "refractive index and optical absorption", "method": {"name": "r²SCAN+rVV10 by independent particles, moved to HSE06's gap, without excitons, local fields, phonons or spin–orbit coupling", "program": "dft", "known_error": "In our tests on 54 crystals with direct gaps over 1.2 eV, it missed the refractive index measured below the gap by 3% on average, while Abbe numbers were about a quarter too high, and absorption near the edge was often only half the measured."}, "notes": ["The onsets share the error of HSE06's gap. In our tests on 80 compounds of Cu or Ag, HSE06 missed the measured gap by 0.35 eV on average, and was usually too narrow.", "Coordinates of k are in the reciprocal axes of the conventional cell.", "The remaining notes are on the crystal's structure and ground state.", "r²SCAN+rVV10 puts Cu's and Ag's filled d levels too high, so such a compound's gap is typically 1 to 2 eV too narrow, and can close."], "caution": "Some of these results are doubtful; see the notes after them.", "structure": {"cell": {"a": 12.576, "b": 4.086, "c": 8.282, "beta": 111.29}, "sites": [["Ag", "2a", 0, 0, 0], ["Sn", "4i", 0.1849, 0, 0.7124], ["Br", "2d", 0, 0.5, 0.5], ["Cl", "4i", 0.1728, 0, 0.3221], ["Cl", "4i", 0.3687, 0, 0.0465]], "relaxed_in": "r²SCAN+rVV10", "starting_structure": "a calculated one from the Alexandria database"}, "values": {"refractive_index_at_long_wavelengths": 2.35, "electronic_permittivity": 5.55, "refractive_index_at_589_nm": 2.49, "refractive_index_at_589_nm_by_polarisation": {"at 28° from c": 2.35, "at 49° from a": 2.56, "along b": 2.57}, "birefringence_at_long_wavelengths": 0.181, "birefringence_at_589_nm": 0.218, "abbe_number": 13, "onset_of_direct_absorption_at_1_per_μm_eV": 3.55, "onset_above_band_gap_eV": 0.24, "onset_of_direct_absorption_at_10_per_μm_eV": 3.86, "direct_absorption_at_589_nm_per_μm": 0, "efficiency_of_an_ideal_solar_cell_0.5_μm_thick_by_direct_absorption_percent": 1.0}, "ground_state": {"method": "r²SCAN+rVV10", "program": "dft", "energy_above_hull_meV_per_atom": 32, "magnetic_order": "none"}, "notes_on_the_results": {"notes": ["Every transition is moved up by 0.61 eV, which makes the least direct gap 3.46 eV, as in HSE06. The band gap in HSE06 is 3.31 eV, and without phonons nothing is absorbed between the two.", "The transition across r²SCAN+rVV10's least direct gap, at a point near k = (0.13, 0, −0.46), is weak: its Kane energy 2|p|²/m is 0.15 eV, as a mean over polarisations. The first transition at that point whose mean Kane energy is 1 eV or more lies 0.88 eV higher.", "Some polarisation reaches 1 per μm at 3.51 eV, and at 3.75 eV all of them do, a spread of 0.24 eV. The first polarisation lies at 33° from c and the last along b, 90° apart.", "Up to 10 eV, the mean ε₂, smoothed by 0.1 eV, has a peak of 12 at 4.9 eV.", "Spin–orbit coupling, which is left out, narrows the least direct gap by 0.07 eV, and may move the onsets by as much.", "The remaining notes are on the crystal's structure and ground state.", "The crystal's relaxation moved far from the starting structure."]}, "run_times": {"this_property": ["HSE06 single point with band energies (8 atoms, 60 k-points, bands at 8 k-points): 18 s on 16 vCPUs (Intel Xeon).", "r²SCAN+rVV10 single point with independent-particle optics (8 atoms, 108 k-points, 78 bands, k·p interpolation between the k-points): 73 s on 4 vCPUs (Intel Xeon).", "r²SCAN+rVV10 single point with independent-particle optics (8 atoms, 108 k-points, 1 k-point for the optics, 17 empty bands): 38 s on 4 vCPUs (Intel Xeon).", "Together these used 12 vCPU-minutes."]}}